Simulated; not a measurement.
{"formula": "Nb3S4", "space_group": "C2/m", "property": "orbital make-up of the electronic states", "method": {"name": "r²SCAN, with Löwdin's projections of the states", "program": "our DFT code", "known_error": "In our tests on 61 crystals, our DFT code and VASP agreed within 0.05 eV on a centre and 1 point on a share nine times in ten, but another choice of orbitals often changes a share by 10 to 60% of itself, and typically moves a centre by 0.1 eV, or by 0.3 for an early metal's d and 0.7 for a metal's p."}, "notes": ["Our DFT code projects the states on free atoms' orbitals, made orthogonal by Löwdin's method, and our own script averages over energy, so counts and shares are approximate.", "A shell's centre is the mean energy of the middle 80% of its filled states, over all its element's atoms, and its marks are the means around their 10% and 90% points. Its count includes its share of the bonds, so a formally empty shell has one too.", "Energies are from the Fermi level, and states are counted down to −17 eV. A shell may have gaps between its marks, so its centre is a mean and needn't be a level. Weight in a distant band can pull a mark far out, and the centre too.", "Densities of states are of both spins, and are converged to about 5%, except beside narrow peaks and in dips. Those at the Fermi level are averaged over about 0.1 eV, so beside a steep edge they take in its tail.", "The rest of the states lies in shells that aren't named, such as most elements' outer s, or in no orbital, as between the atoms. Most metals' empty p shells aren't projected on, so their neighbours' counts and shares take in part of that weight.", "The remaining notes are on the crystal's structure and ground state.", "r²SCAN can give a metal moments that are too large, or that the real one lacks, and can choose the wrong order."], "caution": "The crystal's structure or ground state is in some doubt; see the notes after the results.", "values": {"filled_shells": {"Nb 4d": {"electrons_per_atom": 4.1, "centre_eV": -3.03, "lower_mark_eV": null, "upper_mark_eV": -0.4}, "S 3p": {"electrons_per_atom": 4.5, "centre_eV": -4.48, "lower_mark_eV": -6.3, "upper_mark_eV": -2.6}}, "states_at_the_fermi_level_per_eV_per_atom": 0.16, "mean_states_per_eV_per_atom_in_ranges_from_the_fermi_level": {"−1.5 to 0 eV": 0.56, "−0.3 to 0 eV": 0.45, "0 to 0.3 eV": 0.21, "0 to 1.5 eV": 0.42}, "shares_at_the_fermi_level_percent": {"Nb 4d": 79, "S 3p": 16, "the rest": 5}, "states_at_the_fermi_level_per_eV_per_atom_of_its_element": {"Nb 4d": 0.3, "S 3p": 0.047}}, "structure": {"cell": {"a": 13.53, "b": 3.369, "c": 6.075, "beta": 114.4}, "sites": [["Nb", "2a", 0, 0, 0], ["Nb", "4i", 0.2585, 0, 0.3182], ["S", "4i", 0.1081, 0, 0.4479], ["S", "4i", 0.3608, 0, 0.0201]], "relaxed_in": "r²SCAN", "starting_structure": "a calculated one from the Alexandria database"}, "ground_state": {"method": "r²SCAN", "program": "our DFT code", "energy_above_hull_meV_per_atom": 52, "magnetic_order": "antiferromagnetic"}, "notes_on_the_results": {"notes": ["Part of Nb 4d lies far down, among the s bands, which pull its lower mark down to −8.7 eV, so that isn't given as a value.", "Within 1.5 eV of the Fermi level the density of states, per eV and atom and averaged over about 0.1 eV, is highest (0.85) at −0.55 eV. It stays above half of that from −0.78 to −0.12 eV. Within 1.5 eV of the Fermi level it is lowest (0.15) at +0.05 eV.", "The remaining notes are on the crystal's structure and ground state.", "The crystal lies 52 meV per atom above another structure of this formula, one from the Materials Project in space group P6_3/m.", "The ground state's bands, in r²SCAN, touch or overlap only slightly, and that functional can close a real gap."]}, "run_times": {"this_property": ["Our DFT code, r²SCAN single point with density of states (14 atoms, 252 k-points, 1,452-point k-mesh for the density of states, spin-polarised): 1.8 min on 16 vCPUs (AMD EPYC)."]}}